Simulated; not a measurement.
{"formula": "LaCo2Sb2", "space_group": "P4/nmm", "property": "magnetic moments under pressure", "method": {"name": "r²SCAN, from cells of slightly less and more volume with the shape and atoms relaxed, at 0 K", "program": "dft", "known_error": "In our tests of r²SCAN on three strongly magnetic metals, the net moment's fall with pressure was within 12% of the measured one in two of them, but three times too small in YFe₂, and in 29 crystals whose d ln m/d ln V was 1 or more, another meta-GGA found no magnetic order in half, and typically differed by a factor of two in the rest."}, "notes": ["The values leave out spin–orbit coupling.", "The remaining notes are on the crystal's structure and ground state.", "r²SCAN puts the magnetic metals Cr, Fe and Co too low in energy beside many of their compounds, so one that has been made can seem unstable, most of all where that element is among its competing phases.", "r²SCAN can give a metal moments that are too large, or that the real one lacks, and can choose the wrong order."], "caution": "The crystal's structure or ground state is in some doubt; see the notes after the results.", "values": {"log_moment_slope_with_log_volume": 2.36, "hydrostatic_bulk_modulus_GPa": 107}, "structure": {"origin_choice": 2, "cell": {"a": 4.475, "c": 9.945}, "sites": [["La", "2c", 0.25, 0.25, 0.2418], ["Co", "2a", 0.75, 0.25, 0], ["Co", "2c", 0.25, 0.25, 0.6166], ["Sb", "2b", 0.75, 0.25, 0.5], ["Sb", "2c", 0.25, 0.25, 0.8708]], "relaxed_in": "r²SCAN", "starting_structure": "a calculated one from the Open Quantum Materials Database"}, "ground_state": {"method": "r²SCAN", "program": "dft", "energy_above_hull_meV_per_atom": 152, "magnetic_order": "ferromagnetic", "kind_of_order_is_decided_in_this_method": false}, "notes_on_the_results": {"notes": ["With 2% less and more volume (steps of 0.02 in ln V), and the shape and atoms relaxed, in the same magnetic order, the pressure changes by +2.25 and −2.04 GPa, which is a bulk modulus of 107 GPa. Each 1% of volume changes a by 0.35% and c by 0.30%.", "The integral of the spin density's size, which is 0.31 μB per atom, changes by −4.53% when squeezed and by +4.91% when stretched, so d ln m/d ln V is 2.36. The net moment changes by −0.020 and +0.019 μB per formula unit.", "The remaining notes are on the crystal's structure and ground state.", "The magnetic order is undecided, since the lowest states are too close to rank with confidence."]}, "run_times": {"this_property": ["r²SCAN relaxation in a fixed cell, 5 runs (10 atoms, 432 k-points, spin-polarised): from 19 s (1 step) to 39 s (4 steps) on 16 vCPUs (AMD EPYC), summing to 2.6 min."]}}